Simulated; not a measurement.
{"formula": "KCuZrSe3", "space_group": "Cmcm", "property": "point defect", "of": {"defect": "Ba on K's site"}, "method": {"name": "HSE06 supercell at one k-point, with the atoms held where r²SCAN left them after a search in PBEsol, and corrected for its size", "program": "VASP 6.6.1, with our DFT code for the band gap and the permittivities, and pydefect 0.10.1 for the correction"}, "notes": ["Only the nearest neighbours are listed, so longer bonds may be left out.", "A shallow level's depth isn't the hybrid's own, since the model takes its mass and permittivity from the study in r²SCAN.", "The remaining notes are on the crystal's structure and ground state.", "r²SCAN puts Cu's and Ag's filled d levels too high, so such a compound's gap is typically 0.6 to 1.1 eV too narrow, and can close."], "caution": "Some of these results are doubtful; see the notes after them.", "values": {"host_band_gap_eV": 1.01, "stable_charges": [1, 0], "transition_levels": [{"charges": "+1/0", "above_valence_band_eV": 1.01, "below_conduction_band_eV": 0.0, "kind": "shallow donor"}]}, "structure": {"cell": {"a": 3.898, "b": 14.682, "c": 10.206}, "sites": [["K", "4c", 0, 0.2519, 0.25], ["Cu", "4c", 0, 0.5328, 0.25], ["Zr", "4a", 0, 0, 0], ["Se", "4c", 0, 0.9328, 0.25], ["Se", "8f", 0, 0.3765, 0.5541]], "relaxed_in": "r²SCAN", "starting_structure": "a calculated one from the Materials Project"}, "ground_state": {"method": "r²SCAN", "program": "our DFT code", "energy_above_hull_meV_per_atom": 0, "magnetic_order": "none"}, "notes_on_the_results": {"notes": ["Charges from +1 to −1 were calculated, in a supercell of 60 atoms whose images lie 10.2 Å apart. There, at one mean-value k-point, away from Γ, VASP relaxed ten defect structures with PBEsol, and then, with r²SCAN, the best at each charge that the defect held. A relaxation stops, often at its first step in the second functional, once it is predicted to gain under 4 meV more in the first or 8 meV in the second, and that gain is counted. One that runs out of steps may have up to 50 meV left. The size correction (after Kumagai and Oba) uses a static permittivity of 8 to 137 by axis, from our DFT code's perturbation theory with r²SCAN. That functional gives this crystal a direct gap of only 0.51 eV, so the permittivity is a rough one, from a coarse k-mesh that avoids the points of high symmetry.", "VASP then ran HSE06 on two of the defect's structures and on the perfect cell, with the atoms held. Those are the states that were stable in r²SCAN or might become so, and the hybrid hasn't tested any other charge. The valence-band top is the perfect cell's highest level, moved by r²SCAN's step from its k-point to the true top, and the gap of 1.0 eV is HSE06's by our DFT code.", "As the Fermi level rises through the gap, the defect's charge goes from +1 to 0. (+1/0) is shallow: no deeper state of its electron was found, and a hydrogen-like model with a calculated band mass of 0.58 free-electron masses binds it by under 0.01 eV. No negative state was found to be stable in the gap.", "Counting from the valence-band top, the study from r²SCAN's energies, in the same gap, has (+1/0) shallow, under 0.01 eV from the conduction-band bottom by a hydrogen-like model.", "At a charge of +1, it has 8 Se at 3.28 to 3.55 Å, 2 Cu at 3.72 Å and 2 K at 4.02 Å, where K had 8 Se at 3.29 to 3.60 Å, 2 Cu at 3.76 Å and 2 K at 3.90 Å.", "In HSE06 some of the charge is in a band at a charge of 0, so that state is left out.", "At a charge of −1 the extra electrons spread widely from each of the search's usual starting structures that settled in PBEsol, whose conduction band lies too low. So four distorted starting structures were relaxed again at a k-point where that band lies 0.36 eV higher. None gave a settled structure with those electrons localised in the gap. A DX centre isn't ruled out.", "These further numbers aren't settled. A state at a charge of 0 isn't counted, since some of the charge is in a band. If it is counted, then by HSE06's own states, at +1 and 0, (+1/0) lies 0.01 eV below the conduction-band bottom. The energy of so spread an electron depends on the cell. At its one k-point, the perfect crystal's lowest empty level lies 0.12 eV above the conduction-band bottom, and the electron gains up to 0.09 eV by exchange with itself."], "on_the_method": {"known_error": "Twenty donors' levels were 0.13 eV from measured ones on average, but the eight deeper than 0.1 eV were 0.3 off and the worst 1.2."}}, "run_times": {"this_property": ["Our DFT code, r²SCAN single point (12 atoms, 48 k-points): 15 s on 4 vCPUs (Intel Xeon Platinum 8488C).", "Our DFT code, HSE06 single point with band energies (12 atoms, 81 k-points, bands at 3 k-points): 5.0 min on 16 vCPUs (Intel Xeon).", "Our DFT code, r²SCAN single point with band energies (12 atoms, 81 k-points, bands at 4 k-points): 9 s on 4 vCPUs (AMD EPYC).", "Our DFT code, r²SCAN DFPT permittivity and Born charges with their ground state (12 atoms, 48 k-points): 2.6 min on 16 vCPUs (AMD EPYC).", "Our DFT code, r²SCAN DFPT Γ-point phonons with their ground state (12 atoms, 48 k-points): 41 min on 16 vCPUs (Intel Xeon).", "pydefect, finite-size charge corrections, 10 runs: 2 to 4 s each on 4 vCPUs, summing to 31 s.", "Its runs, timed or not, include those on the perfect crystal, and the semilocal search for the defect's structures."]}}